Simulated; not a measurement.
{"formula": "Sr3CaH4Br4", "space_group": "P4mm", "property": "effective masses", "method": {"name": "r²SCAN+rVV10 without spin–orbit coupling or phonons, as the bare bands' conductivity masses, averaged over each edge's carriers at 300 K", "program": "The DFT code and BoltzTraP2 26.3.1", "known_error": "In our tests against HSE06 with spin–orbit coupling, r²SCAN's mean masses were 8% off for the electrons of 12 semiconductors and 13% off for the holes of nine, which were mostly too light."}, "notes": ["A carrier's mass is the harmonic mean over directions.", "The distance to the next band is the least at one k-point, among the states within 0.1 eV of the edge.", "The remaining notes are on the crystal's structure and ground state.", "The gap in r²SCAN+rVV10 is typically 20 to 30% too narrow, by our tests."], "caution": "The crystal's structure or ground state is in some doubt; see the notes after the results.", "structure": {"cell": {"a": 4.137, "c": 14.478}, "sites": [["Sr", "1a", 0, 0, 0], ["Sr", "1a", 0, 0, 0.4887], ["Sr", "1b", 0.5, 0.5, 0.6799], ["Ca", "1b", 0.5, 0.5, 0.179], ["H", "2c", 0.5, 0, 0.0942], ["H", "2c", 0.5, 0, 0.5845], ["Br", "1a", 0, 0, 0.2567], ["Br", "1a", 0, 0, 0.7628], ["Br", "1b", 0.5, 0.5, 0.4066], ["Br", "1b", 0.5, 0.5, 0.9172]], "relaxed_in": "r²SCAN+rVV10", "starting_structure": "a calculated one, made by putting other elements into a structure from the Materials Project or the Crystallography Open Database and relaxing it with the learned potential PET-OMat"}, "values": {"electron_mass_mₑ": 0.54, "electron_masses_by_direction_mₑ": {"in the ab plane": 0.45, "along c": 0.91}, "electron_density_of_states_mass_mₑ": 0.56, "effective_density_of_conduction_states_at_300_K_per_cm3": 1.1e+19, "conduction_bottom_at": "Γ", "distance_to_the_next_conduction_band_eV": 0.2, "hole_mass_mₑ": 0.95, "hole_masses_by_direction_mₑ": {"in the ab plane": 1.9, "along c": 0.47}, "hole_density_of_states_mass_mₑ": 1.1, "effective_density_of_valence_states_at_300_K_per_cm3": 3e+19, "valence_top_at": "Γ", "distance_to_the_next_valence_band_eV": 0.23}, "ground_state": {"method": "r²SCAN+rVV10", "program": "dft", "energy_above_hull_meV_per_atom": 11, "magnetic_order": "none"}, "notes_on_the_results": {"notes": ["The remaining notes are on the crystal's structure and ground state.", "The crystal's strongest bonds, judged by their lengths, formed layers before its relaxation, and now form a three-dimensional network."]}, "run_times": {"this_property": ["r²SCAN+rVV10 single point with band energies (12 atoms, 36 k-points, bands at 30 k-points): 16 s on 4 vCPUs (Intel Xeon).", "r²SCAN+rVV10 single point with band energies, 5 runs (12 atoms, 36 k-points): from 9 s (bands at 56 k-points) to 23 s (bands at 320 k-points) on 16 vCPUs (Intel Xeon), summing to 88 s.", "BoltzTraP2, band interpolation and Boltzmann transport (12 atoms, 6 bands, 311 irreducible k-points): 9 s on 4 vCPUs (AMD EPYC).", "Together these used 25 vCPU-minutes."]}}